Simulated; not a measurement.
{"formula": "Co3Si", "space_group": "P6_3/mmc", "property": "surface energy and work function", "of": {"face": "(0 0 0 1)", "termination": "Co3Si, with Co3Si at 2.03 Å beneath it as cut"}, "method": {"name": "r²SCAN on a slab", "program": "dft", "known_error": "In our r²SCAN tests on four faces of Fe and Ni, work functions were 0.25 to 1.0 eV too low, and Fe's mean surface energy matched measurement; other magnets' are untested."}, "notes": ["The slab was started in the crystal's magnetic order, and no other was tried at the face.", "The surface stress is rough: in our test on one face of a metal, it went from 0.8 to 1.9 N/m with the mesh and the thickness.", "The moments are sizes, for each element's outermost atoms, however deep those lie. Each is within a sphere whose radius is about 0.4 of its atom's shortest bond, so a change in that bond at the face changes the value by that alone.", "The cut breaks 28.7 Co–Co (2.49 Å) and 28.7 Co–Si (2.46 Å) bonds per nm², for the two new faces together.", "The slab is bare and stoichiometric. A learned potential (PET-OMat) chose its cut and starting positions, from which r²SCAN relaxed it. A reconstruction may have been missed, and no other thickness was tried.", "The remaining notes are on the crystal's structure and ground state.", "A real form can lie above another if it is made at high pressure or temperature. DFT can also misrank two forms, as r²SCAN puts rutile above anatase, and hcp Co above bcc.", "r²SCAN puts the magnetic metals Cr, Fe and Co too low in energy beside many of their compounds, so one that has been made can seem unstable, most of all where that element is among its competing phases.", "r²SCAN can give a metal moments that are too large, or that the real one lacks, and can choose the wrong order."], "values": {"surface_energy_J_per_m2": 1.72, "work_function_eV": 4.95, "tensile_surface_stress_averaged_over_directions_N_per_m": 2.5, "outer_atoms_move_out_from_slab_middle_A": {"Co": -0.01, "Si": 0.11}, "moment_within_spheres_of_topmost_atoms_μB": {"Co": 1.83}, "their_moment_within_spheres_in_the_crystal_μB": {"Co": 1.43}}, "structure": {"cell": {"a": 4.91, "c": 4.058}, "sites": [["Co", "6h", 0.8311, 0.6622, 0.25], ["Si", "2c", "1/3", "2/3", 0.25]], "relaxed_in": "r²SCAN", "starting_structure": "a calculated one from the Materials Project", "slab": {"atoms": 24, "thickness_A": 12.2, "surface_cell": {"a": 4.91, "b": 4.91, "gamma": 120.0}}}, "ground_state": {"method": "r²SCAN", "program": "dft", "energy_above_hull_meV_per_atom": 96, "magnetic_order": "ferromagnetic"}, "notes_on_the_results": {"notes": ["The remaining notes are on the crystal's structure and ground state.", "The crystal lies 96 meV per atom above another structure of this formula, one built by analogy with a form of Fe₃Si, in space group Fm-3m."]}, "run_times": {"this_property": ["The learned potential PET-OMat, first guess at the structure, which DFT may not use (8 atoms): 9 s on 4 vCPUs (Intel Xeon).", "The learned potential PET-OMat, screening and relaxations of candidate slabs, 3 runs (at most 96 atoms): from 27 s (1 face) to 1.7 min (12 faces) on 16 vCPUs, summing to 3.0 min.", "r²SCAN relaxation in a fixed cell, 4 runs (spin-polarised, cell with vacuum): from 5.7 min (24 atoms, 72 k-points, 5 steps) to 17 min (24 atoms, 64 k-points, 5 steps) on 16 vCPUs (AMD EPYC), summing to 42 min.", "r²SCAN single point, 6 runs (spin-polarised): from 97 s (8 atoms, 2,464 k-points) to 11 min (24 atoms, 121 k-points, cell with vacuum) on 16 vCPUs, summing to 30 min.", "r²SCAN single point (8 atoms, 1,936 k-points, spin-polarised): 55 s on 4 vCPUs (AMD EPYC).", "r²SCAN relaxation in a fixed cell, with its SCF unconverged (24 atoms, 64 k-points, spin-polarised, cell with vacuum): 2.5 min on 16 vCPUs (Intel Xeon).", "Together these used 21 vCPU-hours.", "These runs were for 4 cuts of its faces together."]}}